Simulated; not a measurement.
{"formula": "MgHg3Te4", "space_group": "P-43m", "property": "point defect", "of": {"defect": "interstitial H"}, "method": {"name": "DD-RSH-CAM supercell at one k-point, with the atoms held where r²SCAN+rVV10 left them after a search in PBEsol, and corrected for its size", "program": "VASP 6.6.1, with our DFT code for the band gap and the permittivities, and pydefect 0.10.1 for the correction", "known_error": "Hydrogen's levels were 0.13 eV from measured ones on average in eight semiconductors."}, "notes": ["Those differ slightly, which adds to the error of any difference between the runs, and can by itself fail a check.", "Only its likeliest places were calculated, so a lower one may have been missed. Only the nearest neighbours are listed, so longer bonds may be left out.", "A shallow level's depth isn't the hybrid's own, since the model takes its mass and permittivity from the study in r²SCAN.", "The remaining notes are on the crystal's structure and ground state.", "The ground state's two gaps alone don't show whether spin–orbit coupling has inverted the bands.", "With spin–orbit coupling a gap in r²SCAN+rVV10 is usually too narrow, unless the bands are inverted, so it needn't be nearer the real one than the gap without."], "caution": "Some of these results are doubtful; see the notes after them.", "structure": {"cell": {"a": 6.504}, "sites": [["Mg", "1a", 0, 0, 0], ["Hg", "3c", 0, 0.5, 0.5], ["Te", "4e", 0.2473, 0.2473, 0.2473]], "relaxed_in": "r²SCAN+rVV10", "starting_structure": "a calculated one, made by putting other elements into a structure from the Materials Project or the Crystallography Open Database and relaxing it with the learned potential PET-OMat"}, "values": {"host_band_gap_eV": 1.01, "stable_charges": [1, 0], "transition_levels": [{"charges": "+1/0", "above_valence_band_eV": 1.01, "below_conduction_band_eV": 0.0, "kind": "shallow donor"}]}, "ground_state": {"method": "r²SCAN+rVV10", "program": "our DFT code", "energy_above_hull_meV_per_atom": 13, "magnetic_order": "none"}, "notes_on_the_results": {"notes": ["Charges from +1 to −1 were calculated, in a supercell of 48 atoms whose images lie 11.3 Å apart. There, at one mean-value k-point, away from Γ, VASP relaxed ten defect structures with PBEsol, and then, with r²SCAN+rVV10, the best at each charge that the defect held. A relaxation stops, often at its first step in the second functional, once it is predicted to gain under 4 meV more in the first or 8 meV in the second, and that gain is counted. One that runs out of steps may have up to 50 meV left. The size correction (after Kumagai and Oba) uses a static permittivity of 16.8, from our DFT code's perturbation theory with r²SCAN. That functional gives this crystal a direct gap of only 0.40 eV, so the permittivity is a rough one, from a coarse k-mesh that avoids the points of high symmetry.", "VASP then ran DD-RSH-CAM on three of the defect's structures and on the perfect cell, with the atoms held. Those are the states that were stable in r²SCAN or might become so, and the hybrid hasn't tested any other charge. The valence-band top is the perfect cell's highest level, moved by r²SCAN's step from its k-point to the true top, and the gap of 1.0 eV is DD-RSH-CAM's by our DFT code. These values leave out spin–orbit coupling, which narrows the ground state's gap by 0.24 eV. DD-RSH-CAM's share of exact exchange falls from 100% at short range to 9% at long range, which is the inverse of the crystal's electronic permittivity, and is half way between at 0.4 Å.", "As the Fermi level rises through the gap, the defect's charge goes from +1 to 0. (+1/0) is shallow: no deeper state of its electron was found, and a hydrogen-like model with a calculated band mass of 0.07 free-electron masses binds it by under 0.01 eV. No negative state was found to be stable in the gap (though the crossing (+1/−1) lies only 0.16 eV inside the conduction band).", "Counting from the valence-band top, the study from r²SCAN+rVV10's energies, in HSE06's gap of 0.8 eV, has (+1/0) shallow, under 0.01 eV from the conduction-band bottom by a hydrogen-like model.", "At a charge of +1, it has 1 Te at 1.68 Å.", "Another form of this crystal is 1 meV per atom lower, so this one may be unstable to a distortion that this supercell can't hold.", "The remaining notes are on the crystal's structure and ground state.", "In r²SCAN+rVV10, a gap as narrow as this crystal's is often half the real one, or less."]}, "run_times": {"this_property": ["Our DFT code, r²SCAN DFPT permittivity and Born charges with their ground state (8 atoms, 128 k-points, further k-points of its own for the field's response): 3.0 min on 4 vCPUs (Intel Xeon Platinum 8488C).", "Our DFT code, RPA@r²SCAN dielectric matrix at one q-point with its ground state (8 atoms, 4 k-points, 1,148 empty bands, 150 eV screening cutoff): 23 s on 16 vCPUs (AMD EPYC).", "Our DFT code, DD-RSH-CAM single point (8 atoms, 54 k-points): 50 s on 16 vCPUs (AMD EPYC).", "Our DFT code, DD-RSH-CAM's screened stand-in single point with band energies (8 atoms, 54 k-points, bands at 1 k-point): 62 s on 16 vCPUs (AMD EPYC).", "Our DFT code, r²SCAN single point, 2 runs (8 atoms): 5 s (32 k-points) and 10 s (128 k-points) on 4 vCPUs (Intel Xeon 6975P-C).", "Our DFT code, r²SCAN single point with band energies, 3 runs (8 atoms, 5×5×5 k-mesh): from 7 s (bands at 4 k-points) to 26 s (bands at 36 k-points) on 4 vCPUs, summing to 45 s.", "Our DFT code, HSE06 single point with band energies (8 atoms, 54 k-points, bands at 1 k-point): 41 s on 16 vCPUs (AMD EPYC).", "Our DFT code, r²SCAN DFPT permittivity and Born charges with their ground state (8 atoms, 32 k-points): 5.0 min on 4 vCPUs (Intel Xeon 6975P-C).", "Our DFT code, r²SCAN DFPT Γ-point phonons with their ground state (8 atoms, 32 k-points): 13 min on 4 vCPUs (Intel Xeon 6975P-C).", "pydefect, finite-size charge corrections, 18 runs: 2 to 3 s each on 4 vCPUs (AMD EPYC), summing to 51 s.", "Its runs, timed or not, include those on the perfect crystal, and the semilocal search for the defect's structures."]}}